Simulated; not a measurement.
{"formula": "KC3O4N3", "space_group": "C2/m", "property": "self-trapping of a carrier as a small polaron", "of": {"carrier": "hole"}, "method": {"name": "r²SCAN supercell at one k-point, searched from several distortions in PBEsol, with the carrier's self-interaction avoided by taking its energy from an orbital of the distorted, neutral cell and its forces from a run with a twentieth of it, and corrected for the cell's size", "program": "VASP 6.6.1, with our DFT code for the permittivities, and pydefect 0.10.1 for the correction", "known_error": "In 34 cases in oxides and halides, of which only three were free holes, it agreed with measurement on whether a carrier traps itself."}, "notes": ["The remaining notes are on the crystal's structure and ground state.", "The gap in r²SCAN is typically 20 to 30% too narrow, by our tests."], "caution": "Some of these results are doubtful; see the notes after them.", "structure": {"cell": {"a": 11.751, "b": 9.658, "c": 5.267, "beta": 112.05}, "sites": [["K", "4i", 0.1654, 0, 0.3703], ["C", "4g", 0, 0.4262, 0], ["C", "8j", 0.081, 0.3893, 0.8661], ["O", "8j", 0.0534, 0.1553, 0.8117], ["O", "8j", 0.1917, 0.2518, 0.6901], ["N", "4i", 0.3708, 0, 0.2082], ["N", "8j", 0.1105, 0.2586, 0.7871]], "relaxed_in": "r²SCAN", "starting_structure": "a measured one from the Crystallography Open Database"}, "values": {"trapping_energy_eV": null}, "ground_state": {"method": "r²SCAN", "program": "our DFT code", "energy_above_hull_meV_per_atom": 700, "magnetic_order": "none"}, "notes_on_the_results": {"notes": ["The supercell has 66 atoms, and its images lie 9.7 Å apart. In that cell, at one mean-value k-point, away from Γ, VASP relaxed six starting distortions with PBEsol, and then with r²SCAN the lowest that stayed localised and the likeliest that didn't. In r²SCAN, at that k-point, the undistorted cell's highest filled orbital is 52% on C, 42% on O and 6% on N, counting only what lies within spheres about the atoms. The hole's level is the energy of the highest filled orbital of the distorted, neutral cell.", "The numbers below aren't settled, and the hole may not be trapped at all, since it is spread over many atoms, and bound only by the correction for the cell's size.", "A localised hole gains only 0.02 eV over a free one at the valence-band top, which is too little to tell whether it traps itself. Its level lies 0.40 eV above that edge, and the distortion costs 0.38 eV of that.", "12% of its orbital is on one C, with 34% in all on three more C nearby. The first C's 2 bonds to N, of 1.34 to 1.41 Å, lengthen by 0.01 Å, and its bond to C, of 1.43 Å, hardly changes. Farther out, two K at 4.50 to 4.62 Å move most, by 0.17 Å.", "These energies already include pydefect's correction for the cell's small size, mostly for the ions' polarisation beyond it. It lowers the hole's energy by 0.24 eV and deepens its level by 0.50 eV, but those parts depend on the supercell, and only the totals belong to the crystal. The correction uses a high-frequency permittivity of 2.1 to 4.7 by axis, and a static permittivity of 4.1 to 9.9 by axis.", "Hopping barrier: not settled, since at a hop's midpoint the carrier spreads too far for this cell to show whether it is still bound."]}, "run_times": {"this_property": ["Our DFT code, r²SCAN single point (22 atoms, 36 k-points): 13 s on 4 vCPUs (Intel Xeon).", "Our DFT code, r²SCAN DFPT Γ-point phonons, permittivity and Born charges with their ground state (22 atoms, 90 k-points, further k-points of its own for the field's response): 1.7 min on 16 vCPUs (AMD EPYC).", "pydefect, finite-size charge corrections, 10 runs: 3 to 6 s each on 4 vCPUs, summing to 43 s."]}}